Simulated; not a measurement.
{"formula": "Li3Cu3Ta2S8", "space_group": "I222", "property": "effective masses", "method": {"name": "r²SCAN without spin–orbit coupling or phonons, as the bare bands' conductivity masses, averaged over each edge's carriers at 300 K", "program": "The DFT code and BoltzTraP2 26.3.1", "known_error": "In our tests against HSE06 with spin–orbit coupling, r²SCAN's mean masses were 8% off for the electrons of 12 semiconductors and 13% off for the holes of nine, which were mostly too light."}, "notes": ["A carrier's mass is the harmonic mean over directions.", "The distance to the next band is the least at one k-point, among the states within 0.1 eV of the edge.", "Spin–orbit coupling on its heavy atoms can change the masses markedly.", "Values are capped at 50 mₑ. A heavier mass is only rough, and the interpolation's noise can make it far too light.", "Coordinates of k are in the reciprocal axes of the conventional cell.", "The remaining notes are on the crystal's structure and ground state.", "r²SCAN puts Cu's and Ag's filled d levels too high, so such a compound's gap is typically 0.6 to 1.1 eV too narrow, and can close."], "structure": {"cell": {"a": 5.611, "b": 5.789, "c": 21.663}, "sites": [["Li", "2a", 0, 0, 0], ["Li", "4i", 0, 0, 0.2411], ["Cu", "2d", 0, 0.5, 0], ["Cu", "4i", 0, 0, 0.3796], ["Ta", "4j", 0, 0.5, 0.1278], ["S", "8k", 0.2349, 0.2751, 0.935], ["S", "8k", 0.2438, 0.2238, 0.6843]], "relaxed_in": "r²SCAN", "starting_structure": "a calculated one from the Open Quantum Materials Database"}, "values": {"electron_mass_mₑ": 2.8, "electron_masses_by_direction_mₑ": {"along b": 1.7, "along a": 2.8, "along c": 7.8}, "electron_density_of_states_mass_mₑ": 4.1, "effective_density_of_conduction_states_at_300_K_per_cm3": 2.1e+20, "conduction_bottom_at": "near k = (0.44, 0, 1)", "distance_to_the_next_conduction_band_eV": 0.03, "hole_mass_mₑ": 2.6, "hole_masses_by_direction_mₑ": {"along a": 0.9, "along c": 25, "along b": "over 50"}, "hole_density_of_states_mass_mₑ": 5.4, "effective_density_of_valence_states_at_300_K_per_cm3": 3.1e+20, "valence_top_at": "zone-boundary point k = (0.5, 0.5, 0)", "distance_to_the_next_valence_band_eV": 0.09}, "ground_state": {"method": "r²SCAN", "program": "dft", "energy_above_hull_meV_per_atom": 35, "magnetic_order": "none"}, "notes_on_the_results": {"notes": ["Holes, whose edge lies at the zone-boundary point k = (0.5, 0.5, 0): 0.90 mₑ along a, 24.6 along c and 54 along b, with a harmonic mean of 2.57. Their density-of-states mass, with all bands and valleys, is 5.39 mₑ. At the edge's own wavevector, the next band lies 0.21 eV lower. Among the states within 0.1 eV of the edge, that vertical distance falls to about 0.09 eV.", "The remaining notes are on the crystal's structure and ground state.", "The crystal's relaxation began in space group C2 with 16 atoms in the primitive cell, and ended within 0.03 Å of the higher symmetry of space group I222."]}, "run_times": {"this_property": ["r²SCAN single point with band energies, 5 runs (16 atoms, 30 k-points): from 14 s (bands at 43 k-points) to 2.2 min (bands at 269 k-points) on 16 vCPUs, summing to 5.0 min.", "r²SCAN single point with band energies (16 atoms, 30 k-points, bands at 1 k-point): 7 s on 4 vCPUs (AMD EPYC).", "BoltzTraP2, band interpolation and Boltzmann transport (16 atoms, 9 bands, 538 irreducible k-points): 5 s on 4 vCPUs (Intel Xeon).", "Together these used 81 vCPU-minutes."]}}